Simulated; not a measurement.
{"material": "P6/mmm LaZn₅(10-10) on Cmcm ZrSi(111)", "family": "joints between two conductors", "design": {"substrate": "ZrSi", "film": "LaZn5", "fit": 1}, "method": "One abrupt interface between two stoichiometric slabs in vacuum, at 0 K, with the film strained to the substrate. Indices are on the axes of each space group's standard setting. Each crystal was relaxed beforehand in r²SCAN+rVV10 in VASP. The learned potential PET-MAD ranked its faces and endings, and with D3 chose the arrangement, and but for magnetic metals and some other magnets set the film's thinning and inner displacements and each slab's far face, which DFT holds as they are. r²SCAN+rVV10 in our DFT code (PAW, 480 eV, dipole correction) relaxed up to 6 Å on each side of the interface, and the same atoms of each slab alone, for up to three pairs of endings. The values are those of the pair with the highest work of separation less the cost of its two cuts, which is the potential's less what the bare slabs gain in DFT.", "check_against_measurements": {"summary": "The works were compared with published values for 30 pairs. The 6 pairs of solid elements, whose values rest on estimated surface energies, were 0.27 J/m² off (root mean square), but the 24 of a metal on a carbide, nitride or boride, mostly measured as liquid drops and then raised by 28% (the median by which the solid metals' calculated surface energies exceed their liquids' measured surface tensions), were 1.3 J/m² too high on average, and their differences hardly beat predicting none (1.15 against 1.26 J/m²). The work functions of 41 faces, nearly all of elements, were 0.31 eV off, and 0.11 eV too low on average. Works between other compounds, and the distance, are unchecked. About a fifth of the library was added after this comparison: most of its magnets, ordered alloys and semimetals, every crystal of over 24 atoms, and those with Pr, Nd or a noble gas.", "properties": {"work of separation": {"bar": "missed, with an error in a change of 1.18 J/m², against a bar of 0.45 and 1.44 for predicting no change", "least_change_taken_as_resolved": "1.45 J/m²"}, "contact potential": {"bar": "missed, with an error in a change of 0.41 eV, against a bar of 0.30 and 0.82 for predicting no change", "least_change_taken_as_resolved": "0.45 eV"}}}, "warnings": ["Nothing tests how far the two crystals would react in time, or whether this interface could be grown. Other faces, endings or oxygen contents can give very different values."], "caution": "Some of these results are doubtful; see the notes after them.", "substrate": {"formula": "ZrSi", "space_group": "Cmcm", "lattice_lengths_A": [3.763, 9.933, 3.751], "face": "(111)", "cells_in_the_ending": 1, "outer_planes_before_relaxing": "ZrSi, ZrSi at 0.8 Å, ZrSi at 2.7 Å", "on_the_relaxed_bare_face": "each element's outermost atom lies at a depth of 0.0 Å for Si and 0.4 Å for Zr", "bare_work_function_eV": 4.19}, "film": {"formula": "LaZn5", "space_group": "P6/mmm", "lattice_lengths_A": [5.41, 5.41, 4.183], "face": "(10-10)", "cells_in_the_ending": 1, "outer_planes_before_relaxing": "Zn, LaZn at 1.6 Å", "on_the_relaxed_bare_face": "each element's outermost atom lies at a depth of 0.0 Å for Zn and 1.9 Å for La", "note": "The lattice lengths are the unstrained crystal's, and the bare levels the strained film's.", "bare_work_function_eV": 4.0}, "fit": "6 cells of LaZn₅(10-10) on 5 of ZrSi(111), with [0001] along [3-1-2], in 136.6 Å² and 208 atoms; the film is strained by +0.4% and +0.1% in the plane and −0.1% along its normal", "values": {"work_of_separation_J_per_m2": 2.3, "shortest_distance_across_A": 2.32, "contact_potential_eV": -0.19}, "standard_errors": {"work_of_separation_J_per_m2": 0.09, "contact_potential_eV": 0.09, "shortest_distance_across_A": 0.03}, "definitions": {"work_of_separation_J_per_m2": "The energy to part the interface into two relaxed slabs, with the film still strained.", "shortest_distance_across_A": "The shortest distance between an atom of the substrate and one of the film.", "contact_potential_eV": "The film's work function less the substrate's, on the bare faces that join.", "standard_errors": "Rough allowances for tied endings, a field in a slab, charge in r²SCAN's bands or a semimetal's gap on the k-mesh. They aren't statistical, and leave out the method's own error."}, "search": ["the learned potential PET-MAD, with D3's dispersion, relaxed 30 placings of 3 pairs of endings, and has a work of separation of 2.60 J/m² for this one", "ZrSi ends, before relaxing and in one cell of its face, in ZrSi, ZrSi at 0.8 Å, ZrSi at 2.7 Å", "LaZn₅ ends, before relaxing and in one cell of its face, in Zn, LaZn at 1.6 Å"], "other_endings": ["in the same DFT with LaZn₅ ending in Zn, Zn₂ at 0.8 Å, Zn at 1.6 Å, which ranks 0.01 J/m² behind: contact potential +0.00 eV and work of separation 2.12 J/m², with a bare work function of 4.19 eV for LaZn₅ and Zn–Si nearest across (its joined cell's furthest atom, of Zn, moved 1.19 Å)", "in the same DFT with LaZn₅ ending in LaZn, Zn at 1.6 Å, Zn₂ at 2.3 Å, which ranks 0.32 J/m² behind: contact potential −1.08 eV and work of separation 1.86 J/m², with a bare work function of 3.11 eV for LaZn₅ and Zn–Si nearest across (its joined cell's furthest atom, of Zn, moved 0.37 Å)", "another pair of endings ties with the first, in this ranking or in the potential's alone, so its values could have come first"], "bonding": "shortest distance across 2.32 Å (Zn–Si, the film's atom first); contacts within 1.17 times their covalent radii and 0.7 Å of both atoms' shortest: Zn–Si 5.1 per nm² at 2.32–2.62 Å, Zn–Zr 11.7 per nm² at 2.63–3.23 Å, La–Si 2.9 per nm² at 2.92–3.31 Å, La–Zr 2.2 per nm² at 3.58–3.80 Å", "structure": {"cell_A": [[6.644, 5.143, 0.0], [-13.266, 10.286, 0.0], [0.0, 0.0, 38.4]], "symbols": "Si Zr Zr Si Si Zr Zr Si Si Zr Zr Si Si Zr Zr Si Si Zr Zr Si Si Zr Zr Si Si Zr Zr Si Si Zr Zr Si Si Zr Zr Si Si Zr Zr Si Si Zr Zr Si Si Zr Zr Si Si Zr Zr Si Si Zr Zr Si Si Zr Zr Si Si Zr Zr Si Si Zr Zr Si Si Zr Zr Si Si Zr Zr Si Si Zr Zr Si Si Zr Zr Si Si Zr Zr Si Si Zr Zr Si Si Zr Zr Si Si Zr Zr Si Zn Zn Zn La Zn Zn Zn Zn Zn La Zn Zn Zn Zn Zn La Zn Zn Zn Zn Zn La Zn Zn Zn Zn Zn La Zn Zn Zn Zn Zn La Zn Zn Zn Zn Zn La Zn Zn Zn Zn Zn La Zn Zn Zn Zn Zn La Zn Zn Zn Zn Zn La Zn Zn Zn Zn Zn La Zn Zn Zn Zn Zn La Zn Zn Zn Zn Zn La Zn Zn Zn Zn Zn La Zn Zn Zn Zn Zn La Zn Zn Zn Zn Zn La Zn Zn Zn Zn Zn La Zn Zn Zn Zn Zn La Zn Zn", "substrate_atoms": 100, "positions_from_the_learned_potential_A": [[-9.15, 9.96, 6.54], [-9.24, 7.3, 6.91], [-11.9, 9.37, 7.39], [-5.29, 11.77, 7.3], [-3.91, 12.73, 9.2], [-9.24, 10.0, 9.35], [-6.62, 12.06, 9.88], [-11.99, 9.33, 10.08], [-5.23, 10.29, 11.75], [-3.94, 12.7, 11.92], [-6.64, 14.77, 12.46], [-6.68, 12.03, 12.63], [-5.23, 12.99, 14.29], [-5.3, 10.26, 14.51], [-2.67, 12.31, 15.1], [-6.71, 14.75, 15.15], [-6.58, 10.54, 17.05], [-5.32, 13.08, 16.95], [-9.32, 9.94, 17.59], [-2.79, 12.36, 17.99], [-5.17, 4.82, 6.54], [1.38, 7.3, 6.91], [-1.27, 9.37, 7.39], [-1.31, 6.62, 7.3], [0.07, 7.59, 9.2], [-5.27, 4.86, 9.35], [-2.65, 6.92, 9.88], [-1.37, 9.33, 10.08], [-1.26, 5.15, 11.75], [0.04, 7.56, 11.92], [-2.66, 9.62, 12.46], [-2.7, 6.89, 12.63], [-1.26, 7.85, 14.32], [-1.3, 5.11, 14.46], [1.3, 7.16, 15.0], [-2.69, 9.59, 15.18], [-2.62, 5.42, 16.78], [-1.34, 7.82, 17.04], [-5.29, 4.71, 17.56], [1.34, 7.17, 17.69], [-3.84, 9.96, 6.54], [-3.93, 7.3, 6.91], [-6.59, 9.37, 7.39], [-6.62, 6.62, 7.3], [-5.25, 7.59, 9.2], [-3.93, 10.0, 9.35], [-7.96, 6.92, 9.88], [-6.68, 9.33, 10.08], [-6.57, 5.15, 11.75], [-5.27, 7.56, 11.92], [-7.97, 9.62, 12.46], [-8.01, 6.89, 12.63], [-6.59, 7.85, 14.34], [0.01, 10.26, 14.51], [-4.02, 7.17, 15.0], [-8.02, 9.59, 15.23], [-1.28, 10.54, 17.03], [-6.67, 7.79, 17.07], [-3.93, 9.83, 17.5], [-4.06, 7.16, 17.71], [5.45, 4.82, 6.54], [-7.91, 12.44, 6.91], [2.7, 4.22, 7.39], [-10.6, 11.77, 7.3], [-9.22, 12.73, 9.2], [5.36, 4.86, 9.35], [1.33, 1.77, 9.88], [2.61, 4.19, 10.08], [-10.54, 10.29, 11.75], [-9.25, 12.7, 11.92], [1.32, 4.48, 12.46], [1.28, 1.75, 12.63], [2.71, 2.71, 14.33], [-10.58, 10.26, 14.47], [-7.98, 12.32, 15.03], [1.27, 4.45, 15.21], [-11.9, 10.61, 16.78], [2.61, 2.7, 17.07], [5.32, 4.82, 17.54], [-7.99, 12.37, 17.73], [0.14, 4.82, 6.54], [0.05, 2.16, 6.91], [-2.61, 4.22, 7.39], [4.0, 6.62, 7.3], [-1.27, 2.44, 9.2], [0.04, 4.86, 9.35], [2.66, 6.92, 9.88], [-2.7, 4.19, 10.08], [4.05, 5.15, 11.75], [-1.29, 2.41, 11.92], [-4.0, 4.48, 12.46], [2.61, 6.89, 12.63], [-2.6, 2.71, 14.3], [3.98, 5.12, 14.5], [-0.04, 2.05, 14.99], [-4.07, 4.43, 15.16], [2.7, 5.38, 17.02], [-2.67, 2.67, 16.99], [-0.07, 4.83, 17.55], [-0.1, 2.14, 17.71], [4.82, 5.61, 31.86], [-6.7, 13.64, 31.86], [0.71, 0.62, 31.52], [-10.9, 8.77, 29.87], [5.69, 4.48, 29.7], [0.71, 0.62, 28.24], [-6.74, 13.68, 27.47], [4.86, 5.56, 27.47], [-10.9, 8.77, 26.73], [0.71, 0.62, 25.17], [-5.92, 12.62, 25.17], [-0.99, 2.78, 23.64], [4.85, 5.58, 22.86], [-6.76, 13.68, 22.86], [0.75, 0.61, 22.14], [-0.94, 2.61, 20.52], [5.74, 4.54, 20.56], [-12.28, 10.7, 19.14], [-5.13, 11.61, 31.86], [-3.39, 9.35, 31.86], [-2.6, 11.76, 31.52], [-0.94, 9.62, 29.87], [-4.26, 10.48, 29.7], [-2.6, 11.77, 28.24], [-3.42, 9.4, 27.47], [-5.09, 11.56, 27.47], [-0.94, 9.62, 26.73], [-2.6, 11.77, 25.17], [-2.6, 8.34, 25.17], [-10.89, 8.77, 23.72], [-5.1, 11.52, 22.91], [-3.4, 9.4, 22.95], [-2.57, 11.84, 22.19], [-10.86, 8.69, 20.7], [-4.07, 10.29, 20.75], [-5.16, 11.61, 19.11], [-1.82, 7.33, 31.86], [-0.07, 5.07, 31.86], [0.72, 7.48, 31.52], [2.38, 5.34, 29.87], [-0.95, 6.19, 29.7], [0.72, 7.48, 28.24], [-0.11, 5.11, 27.47], [-1.78, 7.27, 27.47], [2.38, 5.34, 26.73], [0.72, 7.48, 25.17], [0.71, 4.05, 25.17], [-0.91, 9.61, 23.47], [-1.75, 7.19, 22.97], [-0.08, 5.14, 22.85], [0.54, 7.61, 21.99], [-1.03, 10.37, 20.13], [-0.83, 5.69, 20.45], [-0.01, 7.73, 19.54], [1.5, 3.04, 31.86], [-10.03, 11.07, 31.86], [4.03, 3.19, 31.52], [-7.58, 11.34, 29.87], [2.37, 1.91, 29.7], [4.03, 3.19, 28.24], [-10.06, 11.11, 27.47], [1.53, 2.99, 27.47], [-7.58, 11.34, 26.73], [4.03, 3.19, 25.17], [-9.24, 10.05, 25.17], [2.39, 5.33, 23.54], [1.51, 3.0, 22.83], [-10.05, 11.13, 22.9], [3.97, 3.27, 22.08], [2.38, 5.51, 20.24], [2.37, 1.85, 20.56], [4.0, 3.25, 19.45], [-8.45, 9.04, 31.86], [-6.71, 6.78, 31.86], [-5.92, 9.19, 31.52], [-4.26, 7.05, 29.87], [-7.58, 7.91, 29.7], [-5.92, 9.19, 28.24], [-6.75, 6.83, 27.47], [-8.42, 8.99, 27.47], [-4.26, 7.05, 26.73], [-5.92, 9.19, 25.17], [-5.92, 5.76, 25.17], [-7.58, 11.34, 23.7], [-8.37, 8.98, 22.86], [-6.74, 6.85, 22.93], [-5.93, 9.09, 22.08], [-7.6, 11.33, 20.65], [-8.04, 8.27, 19.97], [-5.84, 9.05, 19.4], [-5.14, 4.75, 31.86], [3.25, 7.64, 31.86], [-2.61, 4.91, 31.52], [-0.95, 2.77, 29.87], [-4.27, 3.62, 29.7], [-2.61, 4.91, 28.24], [3.21, 7.68, 27.47], [-5.1, 4.7, 27.47], [-0.95, 2.77, 26.73], [-2.61, 4.91, 25.17], [4.04, 6.62, 25.17], [-4.26, 7.04, 23.68], [-5.1, 4.73, 22.83], [3.11, 7.67, 22.74], [-2.6, 4.81, 22.09], [-4.0, 7.1, 20.61], [-4.55, 3.82, 20.39], [-2.67, 4.71, 19.08]], "relaxed_positions_A": [[-9.15, 9.96, 6.54], [-9.24, 7.3, 6.91], [-11.9, 9.37, 7.39], [-5.29, 11.77, 7.3], [-3.91, 12.73, 9.2], [-9.24, 10.0, 9.35], [-6.62, 12.06, 9.88], [-11.99, 9.33, 10.08], [-5.23, 10.29, 11.75], [-3.94, 12.7, 11.92], [-6.64, 14.77, 12.46], [-6.68, 12.03, 12.63], [-5.22, 13.01, 14.31], [-5.29, 10.29, 14.52], [-2.66, 12.35, 15.09], [-6.69, 14.78, 15.16], [-6.55, 10.6, 17.05], [-5.3, 13.1, 16.98], [-9.3, 9.97, 17.62], [-2.77, 12.38, 17.98], [-5.17, 4.82, 6.54], [1.38, 7.3, 6.91], [-1.27, 9.37, 7.39], [-1.31, 6.62, 7.3], [0.07, 7.59, 9.2], [-5.27, 4.86, 9.35], [-2.65, 6.92, 9.88], [-1.37, 9.33, 10.08], [-1.26, 5.15, 11.75], [0.04, 7.56, 11.92], [-2.66, 9.62, 12.46], [-2.7, 6.89, 12.63], [-1.25, 7.87, 14.31], [-1.29, 5.13, 14.46], [1.31, 7.2, 15.0], [-2.68, 9.63, 15.18], [-2.61, 5.49, 16.81], [-1.33, 7.87, 17.03], [-5.27, 4.75, 17.57], [1.37, 7.22, 17.7], [-3.84, 9.96, 6.54], [-3.93, 7.3, 6.91], [-6.59, 9.37, 7.39], [-6.62, 6.62, 7.3], [-5.25, 7.59, 9.2], [-3.93, 10.0, 9.35], [-7.96, 6.92, 9.88], [-6.68, 9.33, 10.08], [-6.57, 5.15, 11.75], [-5.27, 7.56, 11.92], [-7.97, 9.62, 12.46], [-8.01, 6.89, 12.63], [-6.58, 7.88, 14.33], [0.02, 10.28, 14.5], [-4.01, 7.21, 15.0], [-8.01, 9.63, 15.24], [-1.26, 10.58, 17.02], [-6.65, 7.85, 17.08], [-3.92, 9.84, 17.5], [-4.06, 7.19, 17.72], [5.45, 4.82, 6.54], [-7.91, 12.44, 6.91], [2.7, 4.22, 7.39], [-10.6, 11.77, 7.3], [-9.22, 12.73, 9.2], [5.36, 4.86, 9.35], [1.33, 1.77, 9.88], [2.61, 4.19, 10.08], [-10.54, 10.29, 11.75], [-9.25, 12.7, 11.92], [1.32, 4.48, 12.46], [1.28, 1.75, 12.63], [2.72, 2.73, 14.33], [-10.57, 10.28, 14.48], [-7.97, 12.35, 15.02], [1.28, 4.49, 15.22], [-11.87, 10.65, 16.81], [2.61, 2.75, 17.08], [5.36, 4.83, 17.58], [-7.99, 12.39, 17.74], [0.14, 4.82, 6.54], [0.05, 2.16, 6.91], [-2.61, 4.22, 7.39], [4.0, 6.62, 7.3], [-1.27, 2.44, 9.2], [0.04, 4.86, 9.35], [2.66, 6.92, 9.88], [-2.7, 4.19, 10.08], [4.05, 5.15, 11.75], [-1.29, 2.41, 11.92], [-4.0, 4.48, 12.46], [2.61, 6.89, 12.63], [-2.6, 2.73, 14.3], [3.99, 5.14, 14.51], [-0.03, 2.08, 14.99], [-4.04, 4.47, 15.17], [2.74, 5.43, 17.06], [-2.65, 2.73, 16.99], [-0.06, 4.88, 17.58], [-0.09, 2.17, 17.7], [4.81, 5.61, 31.98], [-6.71, 13.63, 31.98], [0.7, 0.62, 31.63], [-10.91, 8.76, 29.99], [5.68, 4.48, 29.82], [0.7, 0.62, 28.36], [-6.75, 13.68, 27.59], [4.85, 5.56, 27.59], [-10.91, 8.76, 26.85], [0.7, 0.62, 25.29], [-5.92, 12.62, 25.29], [-0.98, 2.79, 23.7], [4.83, 5.62, 22.88], [-6.76, 13.69, 22.91], [0.72, 0.68, 22.24], [-0.89, 2.66, 20.53], [5.75, 4.57, 20.61], [-12.26, 10.79, 19.17], [-5.14, 11.61, 31.98], [-3.4, 9.35, 31.98], [-2.61, 11.76, 31.63], [-0.95, 9.62, 29.99], [-4.27, 10.48, 29.82], [-2.61, 11.76, 28.36], [-3.43, 9.4, 27.59], [-5.1, 11.56, 27.59], [-0.95, 9.62, 26.85], [-2.61, 11.76, 25.29], [-2.61, 8.33, 25.29], [-10.89, 8.77, 23.82], [-5.11, 11.55, 22.98], [-3.38, 9.39, 23.03], [-2.59, 11.81, 22.26], [-10.9, 8.77, 20.8], [-4.12, 10.28, 20.85], [-4.99, 11.65, 19.16], [-1.83, 7.32, 31.98], [-0.08, 5.06, 31.98], [0.71, 7.47, 31.63], [2.37, 5.34, 29.99], [-0.95, 6.19, 29.82], [0.71, 7.48, 28.36], [-0.12, 5.11, 27.59], [-1.79, 7.27, 27.59], [2.37, 5.34, 26.85], [0.71, 7.48, 25.29], [0.71, 4.05, 25.29], [-0.9, 9.61, 23.5], [-1.76, 7.19, 23.06], [-0.08, 5.16, 22.9], [0.5, 7.65, 22.03], [-1.07, 10.34, 20.14], [-0.84, 5.72, 20.49], [0.02, 7.71, 19.53], [1.49, 3.04, 31.98], [-10.03, 11.06, 31.98], [4.02, 3.19, 31.63], [-7.58, 11.34, 29.99], [2.36, 1.9, 29.82], [4.02, 3.19, 28.36], [-10.07, 11.11, 27.59], [1.53, 2.99, 27.59], [-7.58, 11.34, 26.85], [4.02, 3.19, 25.29], [-9.24, 10.05, 25.29], [2.4, 5.33, 23.64], [1.49, 3.05, 22.89], [-10.02, 11.12, 22.96], [3.97, 3.28, 22.15], [2.38, 5.54, 20.34], [2.43, 1.83, 20.68], [3.99, 3.26, 19.46], [-8.46, 9.04, 31.98], [-6.72, 6.78, 31.98], [-5.93, 9.19, 31.63], [-4.27, 7.05, 29.99], [-7.59, 7.9, 29.82], [-5.93, 9.19, 28.36], [-6.75, 6.82, 27.59], [-8.42, 8.99, 27.59], [-4.27, 7.05, 26.85], [-5.93, 9.19, 25.29], [-5.93, 5.76, 25.29], [-7.58, 11.33, 23.78], [-8.38, 8.98, 22.87], [-6.74, 6.83, 23.0], [-5.93, 9.08, 22.18], [-7.55, 11.37, 20.68], [-8.06, 8.3, 19.95], [-5.83, 9.09, 19.41], [-5.15, 4.75, 31.98], [3.24, 7.63, 31.98], [-2.61, 4.9, 31.63], [-0.95, 2.76, 29.99], [-4.28, 3.62, 29.82], [-2.61, 4.91, 28.36], [3.2, 7.68, 27.59], [-5.11, 4.7, 27.59], [-0.95, 2.76, 26.85], [-2.61, 4.91, 25.29], [4.03, 6.62, 25.29], [-4.27, 7.05, 23.73], [-5.1, 4.76, 22.88], [3.11, 7.68, 22.79], [-2.59, 4.8, 22.16], [-4.01, 7.1, 20.65], [-4.53, 3.81, 20.43], [-2.65, 4.72, 19.09]], "largest_force_eV_per_A": 0.028}, "notes_on_the_results": {"warnings": ["The joined cell has rearranged, moving an atom of Zn in LaZn₅ by 2.4 Å, and another search could end elsewhere.", "Alone, the slab of LaZn₅ has rearranged, moving an atom of Zn by 2.7 Å, much as in the joined cell. Its bare levels are that slab's, and the work is measured against it."]}, "run_times": ["structure search with the learned potential PET-MAD and D3 (208 atoms): 386 s on 16 vCPUs (AMD EPYC).", "r²SCAN+rVV10 relaxation of a slab in our DFT code, 7 runs (100 to 208 atoms): 86 to 910 s each on 16 vCPUs (AMD EPYC, Intel Xeon).", "r²SCAN+rVV10 single point of a slab in our DFT code, 3 runs (208 atoms): 228 to 242 s each on 60 vCPUs (Intel Xeon).", "r²SCAN+rVV10 single point of a slab in our DFT code, 4 runs (100 to 108 atoms): 85 to 181 s each on 16 vCPUs (AMD EPYC, Intel Xeon)."]}